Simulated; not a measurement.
{"formula": "CaLaY2Se4", "space_group": "P2/m", "property": "optical response and colour of a metal", "method": {"name": "r²SCAN+rVV10", "program": "dft", "known_error": "In our tests on 21 metals, its reflectance near 633 nm missed the measured one by 4 percentage points in the median, but by 19 to 28 in copper, TiN and AuAl₂, and in an earlier test by 38 in VN."}, "notes": ["The spectrum is that of independent particles, without local fields or spin–orbit coupling. The free electrons' damping isn't calculated, but taken as 0.1 eV. The transitions between bands are smeared by 0.1 eV, and their lifetimes, which would smooth peaks and dips, are left out.", "A reflectance is a flat surface's at normal incidence, and the colour is that of its mirror reflection in daylight. They and ε are means over polarisations. The film is free-standing and has that mean ε, and the sunlight is AM1.5G. The sphere is far smaller than the wavelength, and a value for a range is a mean over photon energy. The dip is the lowest clear local minimum from 390 to 750 nm, and its place is only rough.", "r²SCAN+rVV10 misplaces the f levels of La, so the transitions from or to them are unreliable.", "The lowest plasmon is taken as the first energy at which ε₁ rises through zero with an ε₂ under 2, or under 5 if that zero is sharp. The strongest peak of energy loss can lie far higher."], "values": {"unscreened_plasma_energy_of_free_electrons_eV": 4.48, "least_unscreened_plasma_energy_over_polarisations_eV": 4.24, "polarisation_of_plasmon_and_onset": "in the direction in which the crystal conducts best", "lowest_plasmon_eV": 2.37, "interband_onset_eV": null, "width_of_clear_window_above_plasmon_eV": 0.0, "reflectance_percent": {"450 nm": 6, "550 nm": 27, "633 nm": 43, "650 nm": 47}, "permittivity_at_633_nm": {"ε1": -1.8, "ε2": 2.6}, "dip_in_reflectance": {"wavelength_nm": 440, "reflectance_percent": 6}, "interband_ε2": {"0.5 eV": 54, "0.75 eV": 12, "1 eV": 4.3, "1.25 eV": 2.4, "1.5 eV": 1.9, "2 eV": 2.3, "3 eV": 1.0, "5 eV": 6.4}, "plasmonic_quality_−ε1/ε2_at_633_nm": 0.72, "colour_CIELAB": {"L*": 59, "a*": 11, "b*": 45, "C*": 47}, "sunlight_absorbed_by_an_opaque_piece_percent": 43, "daylight_through_a_10_nm_film_percent": 79, "width_of_hyperbolic_range_eV": 0.0, "absorption_of_a_small_sphere_in_water_um2_per_um3": {"400 to 700 nm": 31, "700 to 1350 nm": 21}, "mean_interband_ε2_from_800_to_2500_nm": 10}, "structure": {"cell": {"a": 7.19, "b": 4.124, "c": 7.193, "beta": 109.19}, "sites": [["Ca", "1a", 0, 0, 0], ["La", "1f", 0, 0.5, 0.5], ["Y", "1e", 0.5, 0.5, 0], ["Y", "1g", 0.5, 0, 0.5], ["Se", "2m", 0.263, 0, 0.7618], ["Se", "2n", 0.2585, 0.5, 0.2462]], "relaxed_in": "r²SCAN+rVV10", "starting_structure": "a calculated one from the Alexandria database"}, "ground_state": {"method": "r²SCAN+rVV10", "program": "dft", "energy_above_hull_meV_per_atom": 22, "magnetic_order": "none"}, "notes_on_the_results": {"notes": ["The free electrons' plasma energy is 4.48 eV (4.8 along b, 4.4 at 15° from c and 4.2 at 34° from a). The plasmon is given for light polarised in the direction in which the crystal conducts best. With the transitions between bands, the lowest plasmon lies at 2.37 eV, where that polarisation's ε₁ rises through zero and ε₂, with the free electrons' part, is 1.9.", "Up to 8 eV, the mean ε₂ of the transitions between bands has a local peak of 8.5 at 6.1 eV. For light polarised in the direction in which the crystal conducts best, the ε₂ of the transitions between bands is already over 1 at 0.3 eV, the lowest energy that is looked at, so no onset is given. But it falls under 1 higher up. Counting only energies below 5 eV, it stays there longest from 2.98 eV, and that stretch ends at 3.47 eV. It is over 1 at the plasmon, so no clear window, in which it would stay under 1, opens there.", "At 633 nm, by axis, ε is −2.7 + 2.7i along a, −1.8 + 2.7i along b and −1.1 + 2.4i perpendicular to the ab plane. Depending on the polarisation, the reflectance runs from 35 to 52%, a contrast of 18 points by the unrounded values.", "Between 0.5 and 5 eV, a small sphere of it in water absorbs with its most prominent peak at 1.73 eV, where its cross-section for each volume is 77 μm² per μm³ and ε is −3.4 + 1.8i for the polarisation that absorbs most. The sphere's plasmon needs ε₁ near −3.5 and a small ε₂.", "From 7.43 eV to 7.77 eV, ε₁ is negative for one polarisation and positive for another, and that is the widest of several such stretches. But to count as hyperbolic it has to be larger in size than ε₂ in both, and no such range is 0.05 eV wide. Within that stretch it comes nearest at 7.51 eV, where ε is −0.34 + 6.8i at 23° from c and 0.33 + 6.9i at 42° from a."]}, "run_times": {"this_property": ["r²SCAN+rVV10 single point with independent-particle optics (8 atoms, 288 k-points, 72-point k-mesh for the optics, 138 bands, k·p interpolation between the k-points): 34 s on 16 vCPUs (AMD EPYC)."]}}